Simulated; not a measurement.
{"formula": "Ni2Ge", "space_group": "P6_3/mmc", "property": "pair of antisites", "of": {"defect": "Ge and Ni on each other's sites", "charge": 0}, "method": {"name": "r²SCAN supercell, relaxed in a fixed cell", "program": "dft", "known_error": "It wasn't checked against measurement; in seven tests a larger cell changed it by up to 0.34 eV, and may change it by more where the two atoms aren't neighbours or leave their sites."}, "notes": ["An element's sites are numbered in the order in which the structure lists them.", "The remaining notes are on the crystal's structure and ground state.", "A real form can lie above another if it is made at high pressure or temperature. DFT can also misrank two forms, as r²SCAN puts rutile above anatase, and hcp Co above bcc."], "caution": "The crystal's structure or ground state is in some doubt; see the notes after the results.", "structure": {"cell": {"a": 3.979, "c": 5.034}, "sites": [["Ni", "2a", 0, 0, 0], ["Ni", "2c", "1/3", "2/3", 0.25], ["Ge", "2d", "1/3", "2/3", 0.75]], "relaxed_in": "r²SCAN", "starting_structure": "a calculated one from the Materials Project"}, "values": {"energy_to_exchange_two_nearby_atoms_eV": null}, "ground_state": {"method": "r²SCAN", "program": "dft", "energy_above_hull_meV_per_atom": 33, "magnetic_order": "none"}, "notes_on_the_results": {"notes": ["Its energy isn't settled. The crystal itself has a lower form, into which the defect lets it relax. With both atoms back on their own sites, the supercell of 72 atoms relaxes to 8 meV per atom under the crystal, or 0.59 eV in all. There Ni has moved furthest, by 0.34 Å, and to within 0.1 Å the space group is Pnma. In a metal, so small a gain may come from the sampling of k-points. In a supercell of 72 atoms that repeats every 9.4 Å, the calculation gave 2.11 eV for the exchange of Ge–Ni2 (2.30 Å). The swap is set against the supercell relaxed without it, which lies 0.59 eV under the undistorted crystal. A lone swap's energy in this crystal may be very different, so nothing here counts as a value. A learned potential (PET-OMat) gave DFT its first guess.", "The remaining notes are on the crystal's structure and ground state.", "Another structure of this formula, one from the Materials Project in space group Pnma, lies 30 meV per atom below the crystal."]}, "run_times": {"this_property": ["The learned potential PET-OMat, relaxations of a supercell with an antisite pair (72 atoms, 3 defect positions): 56 s on 16 vCPUs (AMD EPYC).", "r²SCAN relaxation in a fixed cell, 5 runs (72 atoms, 3×3×3 k-mesh): from 3.0 min (11 steps) to 8.3 min (8 steps) on 16 vCPUs (AMD EPYC), summing to 23 min.", "r²SCAN single point, 11 runs (72 atoms): from 1.7 min (3×3×3 k-mesh, spin-polarised) to 13 min (196 k-points) on 16 vCPUs (AMD EPYC), summing to 71 min.", "r²SCAN single point, 2 runs (6 atoms): 6 s (324 k-points) and 18 s (2,352 k-points) on 4 vCPUs (AMD EPYC).", "Together these used 25 vCPU-hours.", "Its runs, timed or not, include those on the perfect crystal."]}}